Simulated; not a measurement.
{"formula": "Ra2SrTi3O9", "space_group": "Cmm2", "property": "spin–orbit splittings at the band edges", "method": {"name": "r²SCAN with spin–orbit coupling", "program": "dft", "known_error": "In our tests on 11 semiconductors with no atom heavier than tellurium, r²SCAN's split-off energies were typically 5% under the measured ones (in Carrier and Wei, arXiv:cond-mat/0403409), while its gaps are usually too narrow, and its spin splittings have had only one test against measurement (Sakano et al., arXiv:1205.3005)."}, "notes": ["The bands, and so the gap, were made self-consistent with spin–orbit coupling, with no atom moved.", "Coordinates of k are in the reciprocal axes of the conventional cell.", "The remaining notes are on the crystal's structure and ground state.", "Nearly all the compounds of Ra from which the hull is built are copies of like elements' compounds, so a missing competing phase is likelier than usual.", "The gap in r²SCAN is typically 20 to 30% too narrow, by our tests."], "values": {"r²SCAN_gap_without_the_coupling_eV": 2.25, "r²SCAN_gap_with_the_coupling_eV": 2.26, "valence_top_at": "zone-boundary point k = (0, 1, 0.5)", "conduction_bottom_at": "Γ", "valence_spin_splitting_meV": 0, "valence_spin_splitting_coefficient_α_eV_Å": "under 0.05", "conduction_spin_splitting_meV": 0, "conduction_spin_splitting_coefficient_α_eV_Å": "under 0.05"}, "structure": {"cell": {"a": 5.621, "b": 16.806, "c": 4.193}, "sites": [["Ra", "4e", 0, 0.3324, 0], ["Sr", "2a", 0, 0, 0.0282], ["Ti", "2b", 0, 0.5, 0.522], ["Ti", "4e", 0, 0.1634, 0.5229], ["O", "2b", 0, 0.5, 0.9516], ["O", "4c", 0.25, 0.25, 0.483], ["O", "4e", 0, 0.1598, 0.9532], ["O", "8f", 0.2462, 0.0811, 0.4691]], "relaxed_in": "r²SCAN", "starting_structure": "a guess, made by putting other elements into another crystal's structure, with its cell estimated from like compounds, by learned potentials and a fit to DFT's volumes"}, "ground_state": {"method": "r²SCAN", "program": "dft", "energy_above_hull_meV_per_atom": 17, "magnetic_order": "none"}, "notes_on_the_results": {"notes": ["Without the coupling, neither edge is a threefold level that lies clear of the other bands, so no split-off energy is given.", "Spins at the valence edge: the band's two branches lie within 1 meV of each other. Near the zone-boundary point k = (0, 1, 0.5) they have no splitting that is linear in k, or one with a coefficient under 0.05 eV Å.", "Spins at the conduction edge: the band's two branches lie within 1 meV of each other. Near Γ they have no splitting that is linear in k, or one with a coefficient under 0.05 eV Å. The fit gives about 0.008, which is too small to be resolved here."]}, "run_times": {"this_property": ["r²SCAN+SOC single point with band energies (15 atoms, 48 k-points, with a search for the band edges over many further k-points): 2.2 min on 16 vCPUs (AMD EPYC)."]}}